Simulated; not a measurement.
{"formula": "LaMg2ZnP3", "space_group": "P6_3/mmc", "property": "band gap", "method": {"name": "HSE06, without phonons or spin–orbit coupling, but for the values that name the coupling", "program": "dft", "known_error": "In our tests on 150 semiconductors to which it gave 1 to 4 eV, HSE06 missed the measured gap by 0.3 eV on average, and was up to about 1 eV too narrow in ionic ones."}, "values": {"band_gap_eV": 1.1, "gap_type": "indirect", "valence_top_at": "Γ", "conduction_bottom_at": "M", "least_direct_gap_eV": 2.02, "least_direct_gap_at": "M", "band_gap_with_spin_orbit_eV": 1.08}, "structure": {"cell": {"a": 4.13, "c": 21.55}, "sites": [["La", "2a", 0, 0, 0], ["Mg", "4f", "1/3", "2/3", 0.6328], ["Zn", "2c", "1/3", "2/3", 0.25], ["P", "2d", "1/3", "2/3", 0.75], ["P", "4f", "1/3", "2/3", 0.0834]], "relaxed_in": "r²SCAN", "starting_structure": "a calculated one, made by putting other elements into a structure from the Materials Project or the Crystallography Open Database and relaxing it with the learned potential PET-OMat"}, "ground_state": {"method": "r²SCAN", "program": "dft", "energy_above_hull_meV_per_atom": 0, "band_gap_eV": 0.8, "magnetic_order": "none"}, "notes_on_the_results": {"notes": ["The gap with spin–orbit coupling is HSE06's, less the 0.02 eV that the coupling takes from the gap in r²SCAN on this structure."]}, "run_times": {"this_property": ["HSE06 single point with band energies (14 atoms, 98 k-points, bands at 3 k-points): 40 s on 16 vCPUs (AMD EPYC).", "r²SCAN+SOC single point with band energies (14 atoms, 98 k-points, with a search for the band edges over many further k-points): 18 s on 16 vCPUs (AMD EPYC).", "Together these used 15 vCPU-minutes.", "Of these, the runs added for a study of the band edges with spin–orbit coupling (methods run: r²SCAN+SOC) used 4.8 vCPU-minutes.", "A calculation may also rest on runs that weren't added for it."]}}